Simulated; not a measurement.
{"formula": "Hf2Co12Si7", "space_group": "P-6", "property": "Bader charges", "method": {"name": "r²SCAN, with Bader's analysis of the density", "program": "our DFT code", "known_error": "In our tests on over 100 crystals, our DFT code's and VASP's mean charges of an element differed by 0.01 e in the median, and by about 0.3 e at most, in perchlorates, where our DFT code's match a calculation with all the electrons."}, "notes": ["Sites are numbered by element in the order of the structure's list, and are given only where an element's atoms differ by 0.05 e or more.", "A Bader charge is not an oxidation state: in a salt it's usually smaller, and in an alloy it also counts how the atoms share the space.", "Our own script averages the atoms' charges, and gives any maximum of the density on a bond between two like atoms of a non-metal or metalloid to those atoms.", "Electrons between the atoms, as in an electride, count as an atom's unless the density has a maximum there.", "The values leave out spin–orbit coupling.", "The remaining notes are on the crystal's structure and ground state.", "r²SCAN puts the magnetic metals Cr, Fe and Co too low in energy beside many of their compounds, so one that has been made can seem unstable, most of all where that element is among its competing phases.", "r²SCAN can give a metal moments that are too large, or that the real one lacks, and can choose the wrong order."], "structure": {"cell": {"a": 8.932, "c": 3.586}, "sites": [["Hf", "1a", 0, 0, 0], ["Hf", "1d", "1/3", "2/3", 0.5], ["Co", "3j", 0.1024, 0.3905, 0], ["Co", "3j", 0.3857, 0.2069, 0], ["Co", "3k", 0.0486, 0.7668, 0.5], ["Co", "3k", 0.5508, 0.119, 0.5], ["Si", "1e", "2/3", "1/3", 0], ["Si", "3j", 0.0724, 0.6218, 0], ["Si", "3k", 0.2607, 0.0409, 0.5]], "relaxed_in": "r²SCAN", "starting_structure": "a calculated one from the Alexandria database"}, "values": {"mean_charges_e": {"Hf": 1.81, "Co": -0.46, "Si": 0.28}, "charges_of_unlike_sites_e": {"Co1": -0.64, "Co2": -0.68, "Co3": -0.62, "Co4": 0.07, "Si1": 0.59, "Si2": 0.23, "Si3": 0.22}, "mean_basin_volumes_Å3": {"Hf": 12.9, "Co": 11.9, "Si": 11.3}}, "ground_state": {"method": "r²SCAN", "program": "our DFT code", "energy_above_hull_meV_per_atom": 18, "magnetic_order": "ferromagnetic"}, "run_times": {"this_property": ["Our DFT code, r²SCAN single point with Bader charges (21 atoms, 504 k-points, spin-polarised): 2.4 min on 16 vCPUs (AMD EPYC)."]}}